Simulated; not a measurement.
{"formula": "LaCu4In8", "space_group": "I4/mmm", "property": "electric field gradients and quadrupole couplings", "method": {"name": "r²SCAN", "program": "dft", "known_error": "In our tests on 74 crystals, 83 quadrupole couplings of various elements lay typically 10% from the measured ones, and within 25% four times in five, though small ones can be far off."}, "notes": ["The gradients are for atoms at rest. Vzz is the tensor's principal value of largest size. A coupling is the size of eQVzz/h, for the isotope's tabulated quadrupole moment Q (Stone, IAEA, INDC(NDS)-0833, 2021). A site's number counts its element's sites in the structure's order.", "Spin–orbit coupling is left out, which can move the gradients at and beside In. In our tests it moved some heavy elements' by next to nothing, and Bi's in Bi₂Se₃ by over half.", "At La, In1 and In2, a coarser mesh of k-points may change the gradient by up to a quarter, or by 0.04 × 10²¹ V/m² where it is small."], "structure": {"cell": {"a": 9.646, "c": 5.683}, "sites": [["La", "2a", 0, 0, 0], ["Cu", "8f", 0.25, 0.25, 0.25], ["In", "8i", 0.3401, 0, 0], ["In", "8j", 0.28, 0.5, 0]], "relaxed_in": "r²SCAN", "starting_structure": "a guess, made by putting other elements into a structure that a learned potential had relaxed, and scaling its cell"}, "values": {"sites": {"La": {"Vzz_1e21_V_per_m2": 1.96, "asymmetry": 0.0, "isotope": "139La", "quadrupole_coupling_size_MHz": 9.77, "highest_NQR_line_MHz": 2.09}, "Cu": {"Vzz_1e21_V_per_m2": -1.49, "asymmetry": 0.56, "Vzz_axis": "at 86° to its shortest bond (to In)", "isotope": "63Cu", "quadrupole_coupling_size_MHz": 7.92, "highest_NQR_line_MHz": 4.17}, "In1": {"Vzz_1e21_V_per_m2": 6.76, "asymmetry": 0.04, "isotope": "115In", "quadrupole_coupling_size_MHz": 126, "highest_NQR_line_MHz": 21.0}, "In2": {"Vzz_1e21_V_per_m2": 7.41, "asymmetry": 0.28, "isotope": "115In", "quadrupole_coupling_size_MHz": 138, "highest_NQR_line_MHz": 22.9}}}, "ground_state": {"method": "r²SCAN", "program": "dft", "energy_above_hull_meV_per_atom": 91, "magnetic_order": "none"}, "notes_on_the_results": {"notes": ["By Löwdin's projections, Cu's d orbitals hold 9.77 electrons, and dxy + dx²−y² − (dxz + dyz)/2 − dz² is −0.02, with z along the axis of Vzz. These counts move charge from anions to cations, so they compare only between sites with like neighbours, and to about 0.03 electron. A positive imbalance makes Vzz more positive, but uneven p orbitals, which aren't counted, often outweigh it."]}, "run_times": {"this_property": ["r²SCAN single point with electric field gradients (13 atoms, 768 k-points): 19 s on 16 vCPUs (AMD EPYC).", "r²SCAN single point with electric field gradients (13 atoms, 360 k-points): 34 s on 4 vCPUs (Intel Xeon).", "r²SCAN single point (13 atoms, 360 k-points): 55 s on 4 vCPUs (Intel Xeon).", "Together these used 11 vCPU-minutes."]}}